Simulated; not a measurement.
{"formula": "RhPdPt", "space_group": "Pmmn", "property": "optical response and colour of a metal", "method": {"name": "r²SCAN", "program": "dft", "known_error": "In our tests on 21 metals, its reflectance near 633 nm missed the measured one by 4 percentage points in the median, but by 19 to 28 in copper, TiN and AuAl₂, and in an earlier test by 38 in VN."}, "notes": ["The spectrum is that of independent particles, without local fields or spin–orbit coupling. The free electrons' damping isn't calculated, but taken as 0.1 eV. The transitions between bands are smeared by 0.1 eV, and their lifetimes, which would smooth peaks and dips, are left out.", "A reflectance is a flat surface's at normal incidence, and the colour is that of its mirror reflection in daylight. They and ε are means over polarisations. The film is free-standing and has that mean ε, and the sunlight is AM1.5G. The sphere is far smaller than the wavelength, and a value for a range is a mean over photon energy.", "The lowest plasmon is taken as the first energy at which ε₁ rises through zero with an ε₂ under 2, or under 5 if that zero is sharp."], "structure": {"origin_choice": 2, "cell": {"a": 2.735, "b": 3.876, "c": 8.269}, "sites": [["Rh", "2a", 0.25, 0.25, 0.0791], ["Pd", "2a", 0.25, 0.25, 0.4148], ["Pt", "2a", 0.25, 0.25, 0.7551]], "relaxed_in": "r²SCAN", "starting_structure": "a calculated one from the Alexandria database"}, "values": {"unscreened_plasma_energy_of_free_electrons_eV": 6.36, "least_unscreened_plasma_energy_over_polarisations_eV": 5.65, "polarisation_of_plasmon_and_onset": "along c", "lowest_plasmon_eV": null, "interband_onset_eV": null, "reflectance_percent": {"450 nm": 74, "550 nm": 79, "633 nm": 81, "650 nm": 81}, "permittivity_at_633_nm": {"ε1": -29, "ε2": 23}, "interband_ε2": {"0.5 eV": 306, "0.75 eV": 101, "1 eV": 60, "1.25 eV": 42, "1.5 eV": 34, "2 eV": 22, "3 eV": 12, "5 eV": 4.0}, "plasmonic_quality_−ε1/ε2_at_633_nm": 1.3, "colour_CIELAB": {"L*": 91, "a*": 0, "b*": 4, "C*": 4}, "sunlight_absorbed_by_an_opaque_piece_percent": 18, "daylight_through_a_10_nm_film_percent": 16, "width_of_hyperbolic_range_eV": 0.0, "absorption_of_a_small_sphere_in_water_um2_per_um3": {"400 to 700 nm": 9.1, "700 to 1350 nm": 1.6}, "mean_interband_ε2_from_800_to_2500_nm": 85}, "ground_state": {"method": "r²SCAN", "program": "dft", "energy_above_hull_meV_per_atom": 12, "magnetic_order": "none"}, "notes_on_the_results": {"notes": ["The free electrons' plasma energy is 6.36 eV (6.7 along a, 5.6 along b and 6.7 along c). The plasmon is given for light polarised along c, where the crystal conducts best. That polarisation's ε₁ first rises through zero at 7.83 eV, but with an ε₂ of 2.2 that is too damped to count as a plasmon. With such a loss a zero counts only if its width is under a fifth of its energy, and this one's width is 3.60 eV. That polarisation has no plasmon up to 24 eV.", "For light polarised along c, the ε₂ of the transitions between bands is already over 1 at 0.3 eV, the lowest energy that is looked at, so no onset is given.", "At 633 nm, depending on the polarisation, it reflects 83% along a, 81% along b and 80% along c, a contrast of 4 points by the unrounded values.", "The absorption of a small sphere of it in water has no strong, clear peak between 0.5 and 5 eV, but rises to 127 μm² per μm³ by 5 eV. The sphere's plasmon needs ε₁ near −3.5 and a small ε₂.", "From 7.83 eV to 8 eV, the highest that is looked at, ε₁ is negative for one polarisation and positive for another. But to count as hyperbolic it has to be larger in size than ε₂ in both, and no such range is 0.05 eV wide. Within that stretch it comes nearest at 7.99 eV, where ε is −0.17 + 2.2i along a, 0.02 + 2.2i along b and 0.17 + 2.2i along c."]}, "run_times": {"this_property": ["r²SCAN single point with independent-particle optics (6 atoms, 672 k-points, 336-point k-mesh for the optics, 114 bands, k·p interpolation between the k-points): 2.4 min on 4 vCPUs (AMD EPYC)."]}}